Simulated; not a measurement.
{"formula": "Bi2O3", "space_group": "P31c", "property": "band gap under pressure", "method": {"name": "r²SCAN, from cells of slightly less and more volume with the shape and atoms relaxed, at 0 K", "program": "dft", "known_error": "In our tests of r²SCAN on nine mostly stiff crystals without moments, the gap's dE/d ln V was on average 1.0 eV from the measured one and its dE/dP 7 meV per GPa, though a soft crystal's error per GPa can be many times that."}, "notes": ["The slopes leave out spin–orbit coupling, which can change them.", "The remaining notes are on the crystal's structure and ground state.", "With spin–orbit coupling a gap in r²SCAN is usually too narrow, so it needn't be nearer the real one than the gap without."], "caution": "Some of these results are doubtful; see the notes after them.", "values": {"gap_slope_with_pressure_meV_per_GPa": -22.2, "gap_slope_with_log_volume_eV": 0.92, "least_direct_gap_slope_with_log_volume_eV": 0.92, "hydrostatic_bulk_modulus_GPa": 41.5}, "measured": ["Measured: bulk modulus 32.8 GPa (equation of state from high-pressure diffraction)."], "structure": {"cell": {"a": 7.803, "c": 6.087}, "sites": [["Bi", "2b", "1/3", "2/3", 0], ["Bi", "6c", 0.1435, 0.3413, 0.4979], ["O", "6c", 0.0807, 0.4922, 0.8005], ["O", "6c", 0.116, 0.867, 0.1173]], "relaxed_in": "r²SCAN", "starting_structure": "a calculated one from the Materials Project"}, "ground_state": {"method": "r²SCAN", "program": "dft", "energy_above_hull_meV_per_atom": 35, "band_gap_eV": 2.11, "band_gap_with_spin_orbit_eV": 1.99, "magnetic_order": "none"}, "notes_on_the_results": {"notes": ["With 2% less and more volume (steps of 0.02 in ln V), and the shape and atoms relaxed, the pressure changes by +0.90 and −0.76 GPa, which is a bulk modulus of 41.5 GPa. Each 1% of volume changes a by 0.33% and c by 0.34%.", "The r²SCAN gap changes by −17 meV when squeezed and by +20 meV when stretched, so dE/d ln V is 0.92 eV and dE/dP is −22.2 meV per GPa.", "The gap stays direct, so the least direct gap has nearly the same slope.", "A slope of under 1 eV in the volume is within the method's error, so even its sign is unsure.", "The remaining notes are on the crystal's structure and ground state.", "The crystal lies 35 meV per atom above another structure of this formula, a measured one (COD 1526458) in space group P2_1/c.", "Without spin–orbit coupling, a wide gap in r²SCAN of an oxide of Bi is typically within about 10% of the measured edge of absorption."]}, "run_times": {"this_property": ["r²SCAN relaxation in a fixed cell, 5 runs (20 atoms, 150 k-points): from 21 s to 41 s (both of those: 6 steps) on 16 vCPUs, summing to 2.2 min.", "r²SCAN single point with band energies, 3 runs (20 atoms, 36 k-points, bands at 23 k-points): 21 to 68 s each on 4 vCPUs, summing to 2.6 min.", "Together these used 46 vCPU-minutes."]}}